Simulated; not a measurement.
{"formula": "La2NHTe", "space_group": "I-4m2", "property": "relaxed structure and formation energy", "method": {"name": "r²SCAN", "program": "dft", "known_error": "On compounds other than oxides and halides in our tests, it missed measured formation enthalpies by 0.06 eV per atom and volumes by 1.6% on average. Its competing phases and elements may have used any of our builds. Put on one zero, their energies agreed within 0.13 meV per atom in nine of ten, but about one magnetic run in fifty ended in another state."}, "notes": ["A learned potential took the relaxation's first steps, and DFT finished it. No distortion of lower symmetry was looked for, except any that an order of spins or orbitals brings, so the crystal may be unstable against one.", "The values with spin–orbit coupling rest on a further run, with no atom moved. All the others leave it out.", "The hull is built from a list of measured and predicted phases of these elements, in the same method. Most of those were relaxed by a learned potential and then loosely by DFT, which in a few left the potential's cell as it was.", "The formation energy leaves out zero-point energy, which matters with so much hydrogen.", "Our list of phases has no other structure of this formula, so none was compared.", "With spin–orbit coupling a gap in r²SCAN is usually too narrow, so it needn't be nearer the real one than the gap without."], "caution": "Some of these results are doubtful; see the notes after them.", "structure": {"cell": {"a": 4.05, "c": 13.44}, "sites": [["La", "4e", 0, 0, 0.3465], ["N", "2c", 0, 0.5, 0.25], ["H", "2d", 0, 0.5, 0.75], ["Te", "2a", 0, 0, 0]], "relaxed_in": "r²SCAN", "before_relaxation": {"source": "a calculated one from the Alexandria database", "space_group": "I-4m2", "cell": {"a": 4.047, "c": 13.445}, "sites": [["La", "4e", 0, 0, 0.3466], ["N", "2c", 0, 0.5, 0.25], ["H", "2d", 0, 0.5, 0.75], ["Te", "2a", 0, 0, 0]]}}, "values": {"formation_energy_eV_per_atom": -1.593, "energy_above_hull_meV_per_atom": 0, "cohesive_energy_eV_per_atom": 5.04, "band_gap_eV": 1.07, "gap_is_direct": false, "least_direct_gap_eV": 1.13, "density_g_per_cm3": 6.34, "volume_Å3_per_atom": 22.04, "magnetic_order": "none", "formation_energy_with_spin_orbit_eV_per_atom": -1.591, "band_gap_with_spin_orbit_eV": 0.88, "least_direct_gap_with_spin_orbit_eV": 0.88, "dimensions_of_bonding": 3, "is_polar": false, "nearest_neighbours_Å": {"La–H": 2.4, "La–N": 2.4, "La–Te": 3.53}, "neighbours": {"La": "2 N at 2.40 Å (N–La–N 115°), 2 H at 2.40 Å and 4 Te at 3.53 Å [LaN₂H₂Te₄ square antiprism]", "N": "4 La at 2.40 Å", "H": "4 La at 2.40 Å", "Te": "8 La at 3.53 Å"}, "shortest_distances_of_other_pairs_Å": {"La–La": 3.86}, "lowest_mixture_of_other_formulas": [{"formula": "La4N2Te3", "space_group": "Pnma", "share_of_atoms": 0.6, "formation_energy_eV_per_atom": -1.913, "structure_is_from": "the Materials Project"}, {"formula": "La2NH3", "space_group": "C2/m", "share_of_atoms": 0.4, "formation_energy_eV_per_atom": -1.002, "structure_is_by_analogy": true}], "energy_above_that_mixture_meV_per_atom": -45}, "notes_on_the_results": {"notes": ["Through its 2 N, 2 H and 4 Te, La shares faces with 5 La, edges with 8 La, and corners with 8 La.", "The formation energy is relative to double hcp La, N₂ molecules, H₂ molecules and trigonal Te.", "The relaxed crystal is itself among the listed phases, one from Alexandria.", "No moments survive from a start with parallel spins.", "The band gap is indirect, from the zone-boundary point k = (0.5, 0.5, 0.5) to the zone-boundary point k = (0, 0, 1). The least direct gap lies at the zone-boundary point k = (0, 0, 1). Here k is in the reciprocal axes of the conventional cell.", "Without spin–orbit coupling, a narrow gap in r²SCAN of a compound of Sb, Te, Hg or Tl can be too wide as well as too narrow."]}, "run_times": {"relaxation_and_ground_state": ["The learned potential PET-MAD, first guess at the structure, which DFT may not use (5 atoms): 12 s on 4 vCPUs (AMD EPYC).", "r²SCAN single point, 3 runs (5 atoms): from 5 s (75 k-points) to 10 s (400 k-points) on 4 vCPUs (AMD EPYC), summing to 22 s.", "r²SCAN relaxation (5 atoms, 100 k-points, 5 steps): 10 s on 4 vCPUs (AMD EPYC).", "r²SCAN single point with band energies, 2 runs (5 atoms, 100 k-points): 6 s (bands at 7 k-points) and 8 s (bands at 60 k-points) on 4 vCPUs (AMD EPYC).", "r²SCAN+SOC single point with band energies (5 atoms, 75 k-points, bands at 9 k-points): 8 s on 4 vCPUs (AMD EPYC).", "r²SCAN+SOC single point with band energies (5 atoms, 75 k-points, with a search for the band edges over many further k-points): 7 s on 16 vCPUs (AMD EPYC).", "Together these used 6.3 vCPU-minutes."]}}